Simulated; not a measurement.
{"formula": "BiCrS2", "space_group": "R-3m", "property": "optical response and colour of a metal", "method": {"name": "r²SCAN", "program": "dft", "known_error": "In our tests on 21 metals, its reflectance near 633 nm missed the measured one by 4 percentage points in the median, but by 19 to 28 in copper, TiN and AuAl₂, and in an earlier test by 38 in VN."}, "notes": ["The spectrum is that of independent particles, without local fields or spin–orbit coupling. The free electrons' damping isn't calculated, but taken as 0.1 eV. The transitions between bands are smeared by 0.1 eV, and their lifetimes, which would smooth peaks and dips, are left out.", "A reflectance is a flat surface's at normal incidence, and the colour is that of its mirror reflection in daylight. They and ε are means over polarisations. The film is free-standing and has that mean ε, and the sunlight is AM1.5G. The sphere is far smaller than the wavelength, and a value for a range is a mean over photon energy. The dip is the lowest clear local minimum from 390 to 750 nm, and its place is only rough.", "These are the figures of the magnetic order that is given, and can change much with that order. The plasma energy and colour can be far off if the moments are false.", "The lowest plasmon is taken as the first energy at which ε₁ rises through zero with an ε₂ under 2, or under 5 if that zero is sharp. The strongest peak of energy loss can lie far higher.", "The remaining notes are on the crystal's structure and ground state.", "Without a U, r²SCAN can turn an insulating sulfide or selenide with moments into a metal, as r²SCAN did GaV₄S₈ in our tests, though most such metals had no gap in HSE06 either.", "r²SCAN can give a metal moments that are too large, or that the real one lacks, and can choose the wrong order."], "values": {"unscreened_plasma_energy_of_free_electrons_eV": 4.87, "least_unscreened_plasma_energy_over_polarisations_eV": 0.75, "polarisation_of_plasmon_and_onset": "across c", "lowest_plasmon_eV": 7.04, "interband_onset_eV": null, "reflectance_percent": {"450 nm": 41, "550 nm": 42, "633 nm": 39, "650 nm": 38}, "permittivity_at_633_nm": {"ε1": 9.8, "ε2": 10}, "dip_in_reflectance": {"wavelength_nm": 720, "reflectance_percent": 35}, "interband_ε2": {"0.5 eV": 0.03, "0.75 eV": 0.0, "1 eV": 1.1, "1.25 eV": 4.7, "1.5 eV": 5.8, "2 eV": 11, "3 eV": 12, "5 eV": 7.0}, "colour_CIELAB": {"L*": 71, "a*": -2, "b*": 1, "C*": 3}, "sunlight_absorbed_by_an_opaque_piece_percent": 50, "daylight_through_a_10_nm_film_percent": 33, "width_of_hyperbolic_range_eV": 1.0, "absorption_of_a_small_sphere_in_water_um2_per_um3": {"400 to 700 nm": 15, "700 to 1350 nm": 10}, "mean_interband_ε2_from_800_to_2500_nm": 2.3}, "structure": {"cell": {"a": 3.52, "c": 24.515}, "sites": [["Bi", "3a", 0, 0, 0], ["Cr", "3b", 0, 0, 0.5], ["S", "6c", 0, 0, 0.1144]], "relaxed_in": "r²SCAN", "starting_structure": "a calculated one from the Alexandria database"}, "ground_state": {"method": "r²SCAN", "program": "dft", "energy_above_hull_meV_per_atom": 0, "magnetic_order": "antiferromagnetic"}, "notes_on_the_results": {"notes": ["The free electrons' plasma energy is 4.87 eV (5.9 across c and 0.7 along c). The plasmon is given for light polarised across c, where the crystal conducts best. That polarisation's ε₁ first rises through zero at 1.64 eV, but with an ε₂ of 6.5 that is too damped to count as a plasmon. The lowest zero that is sharp, or has little loss, is the plasmon at 7.04 eV. By axis, the lowest plasmons are: 7.04 eV (a zero at 1.64 eV is too damped) across c and none under 8 eV (a zero at 0.21 eV is too damped) along c.", "Up to 8 eV, the mean ε₂ of the transitions between bands has a local peak of 14 at 2.3 eV. For light polarised across c, the ε₂ of the transitions between bands is already over 1 at 0.3 eV, the lowest energy that is looked at, so no onset is given. But it falls under 1 higher up. Counting only energies below 5 eV, it stays there longest from 0.35 eV, and that stretch ends at 1.00 eV. A clear window, in which it stays under 1 just above the plasmon, is looked for only where the plasmon lies under 5 eV.", "At 633 nm, depending on the polarisation, it reflects 36% across c and 46% along c, a contrast of 9 points by the unrounded values.", "Between 0.5 and 5 eV, a small sphere of it in water absorbs with its most prominent peak at 1.51 eV, where its cross-section for each volume is 17 μm² per μm³ and ε is −2.4 + 6.5i for the polarisation that absorbs most. By 5 eV that cross-section has risen further, to 73. The sphere's plasmon needs ε₁ near −3.5 and a small ε₂.", "From 0.3 eV, the lowest energy that is looked at, to 1.30 eV the crystal is hyperbolic: ε₁ is negative for one polarisation and positive for another, and in both larger in size than ε₂. The loss matters least at 0.84 eV, where ε is −36 + 5.9i across c and 17 + 0.16i along c. Its upper end is set by the negative ε₁, and just beyond it ε is −6.5 + 6.6i across c."]}, "run_times": {"this_property": ["r²SCAN single point with independent-particle optics (8 atoms, 1,568 k-points, 103 bands, k·p interpolation between the k-points, spin-polarised): 1.7 min on 16 vCPUs (AMD EPYC)."]}}